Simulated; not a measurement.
{"formula": "CrSn(PO4)2", "space_group": "P2_1/m", "property": "magnetic ordering temperature, exchange couplings and magnons", "method": {"name": "r²SCAN+U (U = 1 eV on Cr) fit to collinear orders' energies, with a classical Monte Carlo", "program": "The DFT code and UppASD 6.0.2", "known_error": "On oxides and fluorides with a U it was mostly too low, and came within a quarter of the measured ordering temperature for 7 of 9 in our first test but only 1 of 11 in a second, where it gave 0.1 to 2 times the measured one, and it was far too high for a ferromagnetic iodide."}, "notes": ["These values belong to the calculated collinear order, which may well not be the real one, and another order would have others.", "The couplings are from the energies of collinear orders, with the relaxed crystal held. 16 runs were made, in cells of up to 48 atoms. The k-meshes have 32 to 72 points.", "The model leaves out anisotropy, which can hold a collinear order against a small gain.", "The Curie–Weiss temperature is much rougher than an ordering temperature, and can have the wrong sign where couplings compete.", "A coupling's neighbours are the number of such pairs that an atom of its first site has, on average.", "With the same couplings, quantum spins S would have mean-field and Curie–Weiss temperatures (S + 1)/S times as large as these classical ones.", "With a U the couplings and magnons may still be too strong. Classical spins order too low, which can hide that in the temperature.", "The values leave out spin–orbit coupling.", "The remaining notes are on the crystal's structure and ground state.", "In our tests on oxides, the gap in r²SCAN with a U missed measured ones by 0.5 eV on average, and was about as often too wide as too narrow.", "r²SCAN+U can choose the wrong magnetic order, or give one to a crystal that really has none."], "caution": "Some of these results are doubtful; see the notes after them.", "structure": {"cell": {"a": 4.934, "b": 6.034, "c": 9.96, "beta": 91.54}, "sites": [["Cr", "2e", 0.0912, 0.25, 0.2181], ["Sn", "2e", 0.4387, 0.25, 0.7174], ["P", "2e", 0.6085, 0.25, 0.4087], ["P", "2e", 0.8823, 0.25, 0.904], ["O", "2e", 0.1834, 0.25, 0.8701], ["O", "2e", 0.3051, 0.25, 0.3895], ["O", "2e", 0.6856, 0.25, 0.5597], ["O", "2e", 0.8532, 0.25, 0.053], ["O", "4f", 0.2741, 0.5554, 0.1687], ["O", "4f", 0.2556, 0.5457, 0.6591]], "relaxed_in": "r²SCAN+U (U = 1 eV on Cr)", "starting_structure": "a calculated one from the Materials Project"}, "values": {"neel_temperature_K": null, "mean_field_temperature_K": null, "curie_weiss_temperature_K": -7.4, "model_keeps_the_order": false, "magnon_bandwidth_meV": null, "mean_spins_with_what_they_induce_μB": {"Cr": 4.0}, "chief_couplings": [{"pair": "Cr–Cr", "distance_Å": 4.93, "neighbours": 2, "spins": "opposed", "J_meV": -0.81}, {"pair": "Cr–Cr", "distance_Å": 5.35, "neighbours": 2, "spins": "half opposed", "J_meV": 0.09}, {"pair": "Cr–Cr", "distance_Å": 6.03, "neighbours": 2, "spins": "opposed", "J_meV": -0.21}, {"pair": "Cr–Cr", "distance_Å": 6.46, "neighbours": 2, "spins": "half opposed", "J_meV": -0.02}, {"pair": "Cr–Cr", "distance_Å": 6.72, "neighbours": 2, "spins": "half opposed", "J_meV": -0.03}, {"pair": "Cr–Cr", "distance_Å": 7.46, "neighbours": 2, "spins": "half opposed", "J_meV": 0.0}, {"pair": "Cr–Cr", "distance_Å": 7.79, "neighbours": 4, "spins": "parallel", "J_meV": 0.01}]}, "ground_state": {"method": "r²SCAN+U", "program": "dft", "energy_above_hull_meV_per_atom": 95, "magnetic_order": "antiferromagnetic"}, "notes_on_the_results": {"notes": ["They are fitted to E = −Σ J e·e over pairs of unit vectors, so a positive J favours parallel spins. There are 7 couplings, out to 7.8 Å, which take in those of longer bonds. The fit has no separate term for one bond within that reach, at 7.79 Å, so its coupling is either missing or taken in by others. The fit misses the energies by 0.00 meV per spin, where those energies span 2.1 meV per spin.", "All of one atom's couplings add up to: Cr +2.05 meV. In such a sum each counts as positive where it favours this order. In the model, parallel spins lie 2.0 meV per spin above this order, with the structure held.", "Cooled in UppASD, the model ends in a spiral or canted state, 0.01 meV per spin below this order. That gain is 1.0% of the cooled state's energy. In that state the Cr–Cr pairs at 5.35 Å that are opposed in this order have a mean cosine of +0.14, and the Cr–Cr pairs at 5.35 Å that are parallel in this order have a mean cosine of +0.14.", "In a classical Monte Carlo (UppASD) the cooled state orders at 3.2 K, against 8.0 K in mean field. Since that state isn't the collinear order that was calculated, neither of its temperatures is given as a value. In one direction its order has next to no stiffness, since its layers or chains are hardly coupled or since couplings cancel, and a lone layer or chain of such spins never quite orders. So the Monte Carlo's figure is only an estimate: the temperature at which the order spreads across the finite sample that was simulated, or across one of its layers. Whether and where the real crystal orders would depend on its anisotropy and on quantum fluctuations, which are left out."]}, "run_times": {"this_property": ["r²SCAN+U single point, 16 runs (spin-polarised): from 13 s (24 atoms, 72 k-points) to 39 s (48 atoms, 32 k-points) on 16 vCPUs (AMD EPYC), summing to 5.8 min.", "UppASD, classical Heisenberg Monte Carlo temperature scan with the model's ground state (4 spins and 32 couplings per cell, supercells of some thousands of spins): 1.8 min on 16 vCPUs (AMD EPYC).", "Together these used 2.0 vCPU-hours."]}}